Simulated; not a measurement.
{"formula": "Ca5Ir3O12", "space_group": "P-62m", "property": "surface energy and work function", "of": {"face": "(1 0 -1 0)", "termination": "O, with O at 0.14 Å and CaIr at 1.05 Å beneath it as cut"}, "method": {"name": "r²SCAN on a slab", "program": "dft", "known_error": "In our r²SCAN tests on four faces of Fe and Ni, work functions were 0.25 to 1.0 eV too low, and Fe's mean surface energy matched measurement; other magnets' are untested."}, "notes": ["The slab was started in the crystal's magnetic order, and no other was tried at the face.", "The surface stress is rough: in our test on one face of a metal, it went from 0.8 to 1.9 N/m with the mesh and the thickness.", "The moments are sizes, for each element's outermost atoms, however deep those lie. Each is within a sphere whose radius is about 0.4 of its atom's shortest bond, so a change in that bond at the face changes the value by that alone.", "The cut breaks 26.6 Ca–O (2.38 to 2.73 Å) bonds per nm², for the two new faces together.", "The slab is bare and stoichiometric. A learned potential (PET-OMat) chose its cut and starting positions, from which r²SCAN relaxed it. A reconstruction may have been missed, and no other thickness was tried.", "The values leave out spin–orbit coupling.", "The remaining notes are on the crystal's structure and ground state.", "Without a U, r²SCAN can turn an insulating oxide or halide with moments into a metal.", "The magnetic orders were compared without spin–orbit coupling, which is strong on Ir, and can change which is lowest.", "r²SCAN can give a metal moments that are too large, or that the real one lacks, and can choose the wrong order."], "caution": "The crystal's structure or ground state is in some doubt; see the notes after the results.", "values": {"surface_energy_J_per_m2": 0.97, "work_function_eV": 5.16, "tensile_surface_stress_averaged_over_directions_N_per_m": 0.2, "outer_atoms_move_out_from_slab_middle_A": {"O": -0.18}, "moment_within_spheres_of_topmost_atoms_μB": {"Ir": 0.76}, "their_moment_within_spheres_in_the_crystal_μB": {"Ir": 0.73}}, "structure": {"cell": {"a": 9.393, "c": 3.205}, "sites": [["Ca", "2c", "1/3", "2/3", 0], ["Ca", "3f", 0.285, 0, 0], ["Ir", "3g", 0.6683, 0, 0.5], ["O", "3f", 0.538, 0, 0], ["O", "3f", 0.8017, 0, 0], ["O", "6k", 0.2058, 0.4452, 0.5]], "relaxed_in": "r²SCAN", "starting_structure": "a calculated one from the Open Quantum Materials Database", "slab": {"atoms": 40, "thickness_A": 16.3, "surface_cell": {"a": 3.2, "b": 9.39, "gamma": 90.0}}}, "ground_state": {"method": "r²SCAN", "program": "dft", "energy_above_hull_meV_per_atom": 0, "magnetic_order": "ferrimagnetic", "kind_of_order_is_decided_in_this_method": false}, "notes_on_the_results": {"notes": ["The remaining notes are on the crystal's structure and ground state.", "The magnetic order is undecided, since the lowest states are too close to rank with confidence.", "Spin–orbit coupling takes the ground state's density of states at the Fermi level from 0.15 to 0.20 per eV per atom."]}, "run_times": {"this_property": ["The learned potential PET-OMat, first guess at the structure, which DFT may not use (20 atoms): 8 s on 4 vCPUs (AMD EPYC).", "The learned potential PET-OMat, screening and relaxations of candidate slabs, 4 runs: from 87 s (at most 96 atoms, 1 face) to 2.6 min (at most 161 atoms, 3 faces) on 16 vCPUs (AMD EPYC), summing to 8.6 min.", "r²SCAN relaxation in a fixed cell, 3 runs (spin-polarised, cell with vacuum, 5 steps): from 15 min (40 atoms, 48 k-points) to 82 min (80 atoms, 24 k-points) on 16 vCPUs (AMD EPYC), summing to 1.9 h.", "r²SCAN single point, 6 runs (spin-polarised): from 3.7 min (20 atoms, 816 k-points) to 49 min (80 atoms, 51 k-points, cell with vacuum) on 16 vCPUs (AMD EPYC), summing to 82 min.", "Together these used 55 vCPU-hours.", "These runs were for 3 cuts of its faces together."]}}